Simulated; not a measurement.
{"formula": "ZnTe", "space_group": "F-43m", "property": "quasiparticle band gap", "method": {"name": "G₀W₀ from r²SCAN, without phonons or spin–orbit coupling, but for the values that name the coupling", "program": "dft", "known_error": "In our tests on 16 semiconductors with heavy atoms, none an oxide, G₀W₀ from r²SCAN missed the measured band gap by 0.2 eV on average without spin–orbit coupling, and by 0.13 with it."}, "notes": ["For the gap with spin–orbit coupling, each band edge is moved as the coupling moves it in r²SCAN.", "The DFT code gives the quasiparticle levels, and our own scripts extrapolate them in plane waves and k-points and interpolate them onto a denser mesh of k-points."], "values": {"band_gap_eV": 2.65, "gap_type": "direct", "valence_top_at": "Γ", "conduction_bottom_at": "Γ", "least_direct_gap_eV": 2.65, "numerical_error_eV": 0.08, "quasiparticle_weight_at_valence_top": 0.78, "quasiparticle_weight_at_conduction_bottom": 0.8, "gap_between_the_same_states_in_r²SCAN_eV": 1.87, "gap_between_the_same_states_with_bare_exchange_eV": 8.0, "band_gap_with_spin_orbit_eV": 2.38, "least_direct_gap_with_spin_orbit_eV": 2.38}, "measured": ["The measured band gap is 2.39 eV, at 2 K, taken here to be of the form with space group F-43m (quoted by Camargo-Martínez and Baquero, arXiv:1206.3780, 2012).", "A measured gap includes the effects of vibrations and of spin–orbit coupling, which usually narrow it, and an optical one is lower again by the exciton's binding. Where the gap is indirect, a value that isn't said to be direct or indirect may be the lowest direct gap.", "Measured: band gap 2.2 eV (approximate).", "Measured: band gap 2.26 eV (298 K).", "Measured: band gap 2.26 eV.", "Measured: band gap 2.26 eV (cubic, 300 K).", "Measured: band gap 2.2 eV (sphalerite)."], "structure": {"cell": {"a": 6.082}, "sites": [["Zn", "4a", 0, 0, 0], ["Te", "4c", 0.25, 0.25, 0.25]], "relaxed_in": "r²SCAN+rVV10", "starting_structure": "a calculated one from the Materials Project"}, "ground_state": {"method": "r²SCAN+rVV10", "program": "dft", "energy_above_hull_meV_per_atom": 0, "band_gap_eV": 1.84, "band_gap_with_spin_orbit_eV": 1.56, "magnetic_order": "none"}, "notes_on_the_results": {"notes": ["G₀W₀ starts from r²SCAN without rVV10, whose gap on this structure is 1.87 eV.", "On 128 k-points, with the screening and the empty bands cut off at 100 eV, G₀W₀'s gap is an unconverged 2.58 eV. Extrapolating the mesh, from 64 and 128 points, changes that by +0.05 eV. Extrapolating the basis, by runs with harder PAW files and cutoffs of up to 600 eV on a coarser mesh, changes it by +0.02 eV. The numerical error is about ±0.08 eV, mostly from the basis.", "The remaining notes are on the crystal's structure and ground state.", "The crystal's relaxation began in space group P3_1 with 6 atoms in the primitive cell, and ended within 0.03 Å of the higher symmetry of space group F-43m."]}, "run_times": {"this_property": ["G₀W₀@r²SCAN quasiparticle energies with their ground state, 6 runs (2 atoms): from 6 s (2×2×2 k-mesh, 142 bands, 100 eV screening cutoff) to 34 s (2×2×2 k-mesh, 1,895 bands, 600 eV screening cutoff) on 4 vCPUs (AMD EPYC), summing to 82 s.", "r²SCAN single point, 2 runs (2 atoms): 4 s (6×6×6 k-mesh) and 6 s (9×9×9 k-mesh) on 4 vCPUs.", "r²SCAN single point with band energies, 2 runs (2 atoms, 6×6×6 k-mesh): 6 s (bands at 9 k-points) and 7 s (bands at 45 k-points) on 4 vCPUs (AMD EPYC).", "r²SCAN+SOC single point with band energies (2 atoms, 6×6×6 k-mesh, with a search for the band edges over many further k-points): 7 s on 4 vCPUs (AMD EPYC).", "Together these used 7.5 vCPU-minutes."]}}